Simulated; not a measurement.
{"formula": "La6Co2Pt", "space_group": "P-31m", "property": "one free layer's structure and bands, and the energy to peel it off the crystal", "method": {"name": "r²SCAN+rVV10", "program": "dft", "known_error": "In our tests its exfoliation energies lay within the wide scatter of measurements for three crystals and 35% under the one measurement for a fourth, and of gapless layers only graphene has been compared, whose work function it put 0.3 eV too low."}, "notes": ["Energies are for each Å² that the layer has in the crystal.", "The layer's values leave out spin–orbit coupling.", "The layer was relaxed with about 14 Å of vacuum between its images, keeping its symmetry, and wasn't tested for distortions or unstable vibrations. Its cell is converged to about 0.3% by its stress, with any steps made between relaxations in fixed cells.", "The space group and the ground state are the bulk crystal's, as are the sizes of the errors in the later notes, though their warnings about the method hold for the layer too.", "The remaining notes are on the crystal's structure and ground state.", "r²SCAN puts the magnetic metals Cr, Fe and Co too low in energy beside many of their compounds, so one that has been made can seem unstable, most of all where that element is among its competing phases."], "caution": "Some of these results are doubtful; see the notes after them.", "structure": {"free_layer": {"layer_group_in_its_standard_setting": "p-31m", "cell": {"a": 7.216, "b": 7.216, "gamma": 120.0}, "columns": ["element", "x", "y", "height_Å"], "atoms": [["La", 0.0, 0.3515, -1.429], ["La", 0.3515, 0.0, -1.429], ["La", 0.6485, 0.6485, -1.429], ["La", 0.0, 0.6485, 1.429], ["La", 0.3515, 0.3515, 1.429], ["La", 0.6485, 0.0, 1.429], ["Co", 0.3333, 0.6667, 0.0], ["Co", 0.6667, 0.3333, 0.0], ["Pt", 0.0, 0.0, 0.0]], "relaxed_in": "r²SCAN+rVV10"}, "bulk_crystal": {"cell": {"a": 7.087, "c": 6.658}, "sites": [["La", "6k", 0.3513, 0, 0.226], ["Co", "2c", "1/3", "2/3", 0], ["Pt", "1a", 0, 0, 0]], "relaxed_in": "r²SCAN+rVV10", "starting_structure": "a calculated one from the Alexandria database"}}, "values": {"exfoliation_energy_meV_per_Å2": 53.5, "exfoliation_energy_meV_per_atom": 259, "exfoliation_energy_from_a_better_stacking_meV_per_Å2": 59.7, "layer_band_gap_eV": 0.0, "layer_states_at_fermi_level_per_eV_per_atom": 0.83, "layer_work_function_eV": 2.73, "layer_magnetic_order": "none", "layer_thickness_between_outermost_nuclei_Å": 2.86, "layer_strain_when_freed_percent": 1.8, "layer_spacing_in_the_crystal_Å": 6.66, "shortest_contact_between_layers_Å": 4.21}, "ground_state": {"method": "r²SCAN+rVV10", "program": "dft", "energy_above_hull_meV_per_atom": 133, "magnetic_order": "none"}, "notes_on_the_results": {"notes": ["Those differ slightly, which adds to the error of any difference between the runs, and can by itself fail a check.", "By an estimate from runs of rigid layers, the crystal would gain 6.2 meV/Å² by sliding its layers to another stacking.", "The shortest contact between the crystal's layers is La–La, which may be partly a chemical bond, unlike those in the van der Waals crystals of our tests."]}, "run_times": {"this_property": ["r²SCAN+rVV10 single point, 6 runs (9 atoms, 640 k-points): 17 to 58 s each on 16 vCPUs (Intel Xeon), summing to 3.9 min.", "r²SCAN+rVV10 single point, 2 runs (9 atoms, 64 k-points, cell with vacuum): 56 to 69 s each on 4 vCPUs (Intel Xeon).", "r²SCAN+rVV10 single point, 2 runs (9 atoms, 64 k-points, spin-polarised, cell with vacuum): 60 s to 1.7 min each on 16 vCPUs (Intel Xeon).", "r²SCAN+rVV10 relaxation in a fixed cell, 3 runs (9 atoms, 64 k-points, cell with vacuum): from 63 s (4 steps) to 69 s (5 steps) on 16 vCPUs (Intel Xeon), summing to 3.3 min.", "r²SCAN+rVV10 single point with band energies (9 atoms, 64 k-points, bands at 53 k-points, cell with vacuum): 36 s on 16 vCPUs (Intel Xeon).", "Together these used 2.9 vCPU-hours."]}}